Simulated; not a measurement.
{"formula": "Ni2InS3", "space_group": "P-3m1", "property": "electric field gradients and quadrupole couplings", "method": {"name": "r²SCAN", "program": "our DFT code", "known_error": "In our tests on 74 crystals, none a known magnet or with a U, 83 quadrupole couplings lay typically 10% from the measured ones, but small ones can be far off, and in four salts with nearly degenerate d orbitals Fe's Mössbauer splittings were mostly 1.6 to 3 times too large."}, "notes": ["The gradients are for atoms at rest. Vzz is the tensor's principal value of largest size. A coupling is the size of eQVzz/h, for the isotope's tabulated quadrupole moment Q (Stone, IAEA, INDC(NDS)-0833, 2021). A site's number counts its element's sites in the structure's order.", "Spin–orbit coupling is left out, which can move the gradients at and beside In. In our tests it moved some heavy elements' by next to nothing, and Bi's in Bi₂Se₃ by over half.", "The remaining notes are on the crystal's structure and ground state.", "Without a U, r²SCAN can turn an insulating sulfide or selenide with moments into a metal, as r²SCAN did GaV₄S₈ in our tests, though most such metals had no gap in HSE06 either.", "r²SCAN can give a metal moments that are too large, or that the real one lacks, and can choose the wrong order."], "caution": "Some of these results are doubtful; see the notes after them.", "structure": {"cell": {"a": 6.809, "c": 5.052}, "sites": [["Ni", "1a", 0, 0, 0], ["Ni", "3e", 0.5, 0, 0], ["In", "2d", "1/3", "2/3", 0.3822], ["S", "6i", 0.1757, 0.8243, 0.7745]], "relaxed_in": "r²SCAN", "starting_structure": "a calculated one from the Alexandria database"}, "values": {"sites": {"Ni1": {"Vzz_1e21_V_per_m2": 1.17, "asymmetry": 0.11, "isotope": "61Ni", "quadrupole_coupling_size_MHz": 4.58, "highest_NQR_line_MHz": 2.29}, "Ni2": {"Vzz_1e21_V_per_m2": -3.83, "asymmetry": 0.24, "isotope": "61Ni", "quadrupole_coupling_size_MHz": 15.0, "highest_NQR_line_MHz": 7.58}, "In": {"Vzz_1e21_V_per_m2": -11.0, "asymmetry": 0.05, "Vzz_axis": "along c", "isotope": "115In", "quadrupole_coupling_size_MHz": 205, "highest_NQR_line_MHz": 34.1}, "S": {"Vzz_1e21_V_per_m2": -4.24, "asymmetry": 0.93, "isotope": "33S", "quadrupole_coupling_size_MHz": 7.11, "highest_NQR_line_MHz": 4.03}}}, "ground_state": {"method": "r²SCAN", "program": "our DFT code", "energy_above_hull_meV_per_atom": 81, "magnetic_order": "antiferromagnetic"}, "notes_on_the_results": {"notes": ["By Löwdin's projections, In's p orbital along the axis of Vzz holds 0.62 electrons, and the two across it 0.46 each on average. These counts move charge from anions to cations, so they compare only between sites with like neighbours, and to about 0.03 electron. In our tests an imbalance of under 0.2 electron followed the gradient poorly.", "The gradient at Ni1 and Ni2 is less sure than the known error says. In our repeats of gradients over 0.3 × 10²¹ V/m² that passed our other checks, our DFT code's and VASP's sizes differed by over a quarter at 17 of 48 sites of Ni and 12 of 44 of Ir, against 4% of all others.", "At Ni1, Ni2 and S, a coarser mesh of k-points may change the gradient by up to a quarter, or by 0.04 × 10²¹ V/m² where it is small.", "The gradients are those of the magnetic state, whose order, uneven filling of the orbitals or slight distortion can give a site a gradient or an asymmetry that the structure's symmetry forbids. Where it makes a site's atoms differ, the largest is given. Vzz runs from −4.24 to −3.84 at S. An NQR line leaves out the hyperfine field of that order, which would split it.", "Where the asymmetry is near 1, Vzz's sign and axis say little.", "The remaining notes are on the crystal's structure and ground state.", "A non-collinear magnetic order, of which none was calculated, is likely to be lower.", "In its magnetic order, a distortion strains the crystal by up to 0.2%, which is averaged out in the structure that is given."]}, "run_times": {"this_property": ["Our DFT code, r²SCAN single point with electric field gradients, 2 runs (24 atoms, spin-polarised): 68 s (210 k-points) and 2.1 min (448 k-points) on 16 vCPUs (Intel Xeon).", "Our DFT code, r²SCAN single point (24 atoms, 288 k-points, spin-polarised): 1.8 min on 16 vCPUs (Intel Xeon).", "Together these used 81 vCPU-minutes."]}}